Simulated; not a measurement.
{"formula": "Cs2CdMnBr6", "space_group": "R-3m", "property": "Bader charges", "method": {"name": "r²SCAN+U+rVV10 (U = 1.7 eV on Mn), with Bader's analysis of the density", "program": "our DFT code", "known_error": "In our tests on over 100 crystals, our DFT code's and VASP's mean charges of an element differed by 0.01 e in the median, and by about 0.3 e at most, in perchlorates, where our DFT code's match a calculation with all the electrons."}, "notes": ["A Bader charge is not an oxidation state: in a salt it's usually smaller, and in an alloy it also counts how the atoms share the space.", "Our own script averages the atoms' charges, and gives any maximum of the density on a bond between two like atoms of a non-metal or metalloid to those atoms.", "The remaining notes are on the crystal's structure and ground state.", "In our tests on five chlorides and bromides, the gap in r²SCAN with a U was up to 1.5 eV too narrow.", "r²SCAN+U+rVV10 can choose the wrong magnetic order, or give one to a crystal that really has none."], "structure": {"cell": {"a": 7.66, "c": 38.475}, "sites": [["Cs", "6c", 0, 0, 0.1245], ["Cs", "6c", 0, 0, 0.2915], ["Cd", "6c", 0, 0, 0.4142], ["Mn", "3a", 0, 0, 0], ["Mn", "3b", 0, 0, 0.5], ["Br", "18h", 0.1645, 0.8355, 0.4585], ["Br", "18h", 0.1635, 0.8365, 0.0403]], "relaxed_in": "r²SCAN+U+rVV10 (U = 1.7 eV on Mn)", "starting_structure": "a calculated one from the Alexandria database"}, "values": {"mean_charges_e": {"Cs": 0.86, "Cd": 1.08, "Mn": 1.36, "Br": -0.69}, "mean_basin_volumes_Å3": {"Cs": 38.6, "Cd": 16.4, "Mn": 12.0, "Br": 36.7}}, "ground_state": {"method": "r²SCAN+U+rVV10", "program": "our DFT code", "energy_above_hull_meV_per_atom": 11, "magnetic_order": "antiferromagnetic"}, "run_times": {"this_property": ["Our DFT code, r²SCAN+U+rVV10 single point with Bader charges (40 atoms, 32 k-points, spin-polarised): 2.4 min on 16 vCPUs (Intel Xeon)."]}}